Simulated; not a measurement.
{"formula": "AgInF5", "space_group": "Immm", "property": "band gap and magnetic moments under pressure", "method": {"name": "r²SCAN, from cells of slightly less and more volume with the shape and atoms relaxed, at 0 K", "program": "dft", "known_error": "In our tests of r²SCAN on nine mostly stiff crystals without moments, the gap's dE/d ln V was on average 1.0 eV from the measured one and its dE/dP 7 meV per GPa, though a soft crystal's error per GPa can be many times that, and those tests say nothing of a magnet's slopes."}, "notes": ["The remaining notes are on the crystal's structure and ground state.", "r²SCAN can choose the wrong magnetic order, or give one to a crystal that really has none."], "caution": "Some of these results are doubtful; see the notes after them.", "structure": {"cell": {"a": 4.082, "b": 6.689, "c": 8.209}, "sites": [["Ag", "2a", 0, 0, 0], ["In", "2c", 0.5, 0.5, 0], ["F", "2d", 0.5, 0, 0.5], ["F", "4h", 0, 0.307, 0.5], ["F", "4i", 0, 0, 0.2462]], "relaxed_in": "r²SCAN", "starting_structure": "a calculated one from the Alexandria database"}, "values": {"gap_slope_with_pressure_meV_per_GPa": -3.2, "gap_slope_with_log_volume_eV": 0.24, "least_direct_gap_slope_with_log_volume_eV": 0.24, "log_moment_slope_with_log_volume": 0.07, "hydrostatic_bulk_modulus_GPa": 74.7}, "ground_state": {"method": "r²SCAN", "program": "dft", "energy_above_hull_meV_per_atom": 74, "band_gap_eV": 0.92, "magnetic_order": "antiferromagnetic"}, "notes_on_the_results": {"notes": ["With 2% less and more volume (steps of 0.02 in ln V), and the shape and atoms relaxed, in the same magnetic order, the pressure changes by +1.59 and −1.40 GPa, which is a bulk modulus of 74.7 GPa. Each 1% of volume changes a by 0.21%, b by 0.57% and c by 0.22%.", "The r²SCAN gap changes by −4 meV when squeezed and by +6 meV when stretched, so dE/d ln V is 0.24 eV and dE/dP is −3.2 meV per GPa.", "The gap stays direct, so the least direct gap has nearly the same slope.", "The integral of the spin density's size, which is 0.14 μB per atom, changes by −0.14% when squeezed and by +0.12% when stretched, so d ln m/d ln V is 0.07.", "Its elastic constants didn't settle whether the structure is mechanically stable, and these results are for it with its symmetry kept.", "A slope of under 1 eV in the volume is within the method's error, so even its sign is unsure.", "The remaining notes are on the crystal's structure and ground state.", "Without a U, the gap in r²SCAN of a compound with moments on an open d shell can be several times too narrow."]}, "run_times": {"this_property": ["r²SCAN relaxation in a fixed cell, 7 runs (14 atoms, 189 k-points, spin-polarised): from 15 s (4 steps) to 19 s (3 steps) on 16 vCPUs (AMD EPYC), summing to 2.0 min.", "r²SCAN single point with band energies, 3 runs (14 atoms, 189 k-points, spin-polarised): from 13 s to 14 s (both of those: bands at 60 k-points) on 16 vCPUs (AMD EPYC), summing to 41 s.", "Together these used 43 vCPU-minutes."]}}